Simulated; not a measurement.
{"formula": "C8H14CaN4O8S2", "space_group": "P-1", "property": "spin–orbit splittings at the band edges", "method": {"name": "r²SCAN with spin–orbit coupling", "program": "dft", "known_error": "In our tests on 11 semiconductors with no atom heavier than tellurium, r²SCAN's split-off energies were typically 5% under the measured ones (in Carrier and Wei, arXiv:cond-mat/0403409), while its gaps are usually too narrow, and its spin splittings have had only one test against measurement (Sakano et al., arXiv:1205.3005)."}, "notes": ["The bands, and so the gap, were made self-consistent with spin–orbit coupling, with no atom moved.", "The crystal has an inversion, which with time reversal keeps every level twofold, so no band's spins are split.", "Coordinates of k are in the reciprocal axes of the conventional cell.", "The remaining notes are on the crystal's structure and ground state.", "In a crystal of molecules, the gap in r²SCAN+rVV10 was typically 35 to 45% narrower than by G₀W₀ in our tests."], "structure": {"cell": {"a": 8.229, "b": 8.974, "c": 10.433, "alpha": 77.25, "beta": 85.99, "gamma": 71.57}, "sites": [["Ca", "2i", 0.0485, 0.2425, 0.2915], ["C", "2i", 0.2603, 0.444, 0.9917], ["C", "2i", 0.315, 0.5001, 0.8651], ["C", "2i", 0.3628, 0.3061, 0.0733], ["C", "2i", 0.3578, 0.1703, 0.6885], ["C", "2i", 0.3885, 0.9151, 0.4415], ["C", "2i", 0.4025, 0.3453, 0.4845], ["C", "2i", 0.4137, 0.7126, 0.0937], ["C", "2i", 0.4434, 0.7711, 0.5336], ["O", "2i", 0.0353, 0.1767, 0.0851], ["O", "2i", 0.0353, 0.514, 0.288], ["O", "2i", 0.067, 0.9753, 0.6544], ["O", "2i", 0.0713, 0.7225, 0.4967], ["O", "2i", 0.2304, 0.614, 0.7792], ["O", "2i", 0.252, 0.0299, 0.4459], ["O", "2i", 0.3243, 0.2375, 0.1852], ["O", "2i", 0.3413, 0.4808, 0.4093], ["N", "2i", 0.3078, 0.308, 0.597], ["N", "2i", 0.4742, 0.7646, 0.9747], ["N", "2i", 0.4821, 0.4191, 0.8303], ["N", "2i", 0.4934, 0.9373, 0.3335], ["H", "2i", -0.016, 0.6155, 0.227], ["H", "2i", 0.0605, 0.8079, 0.9717], ["H", "2i", 0.0539, 0.819, 0.4272], ["H", "2i", 0.1191, 1.0004, 0.7247], ["H", "2i", 0.1142, 0.0712, 0.0786], ["H", "2i", 0.1404, 0.5232, 0.3193], ["H", "2i", 0.1438, 0.9868, 0.577], ["H", "2i", 0.1331, 0.5036, 0.0232], ["H", "2i", 0.1757, 0.6447, 0.4732], ["H", "2i", 0.1919, 0.3886, 0.6107], ["H", "2i", 0.3654, 0.7456, 0.6183], ["H", "2i", 0.3999, 0.8714, 0.9203], ["H", "2i", 0.4492, 0.0457, 0.2672], ["H", "2i", 0.471, 0.5382, 0.2598], ["S", "2i", 0.2171, 0.8061, 0.1471], ["S", "2i", 0.2415, 0.1371, 0.826]], "relaxed_in": "r²SCAN+rVV10", "starting_structure": "a measured one from the Crystallography Open Database"}, "values": {"r²SCAN_gap_without_the_coupling_eV": 3.36, "r²SCAN_gap_with_the_coupling_eV": 3.36, "valence_top_at": "near k = (−0.33, 0.33, 0.33)", "conduction_bottom_at": "zone-boundary point k = (0, 0, 0.5)", "valence_spin_splitting_meV": 0, "valence_spin_splitting_coefficient_α_eV_Å": 0, "conduction_spin_splitting_meV": 0, "conduction_spin_splitting_coefficient_α_eV_Å": 0}, "ground_state": {"method": "r²SCAN+rVV10", "program": "dft", "energy_above_hull_meV_per_atom": 95, "magnetic_order": "none"}, "notes_on_the_results": {"notes": ["Without the coupling, neither edge is a threefold level that lies clear of the other bands, so no split-off energy is given.", "The remaining notes are on the crystal's structure and ground state.", "Its volume ends 5% smaller than in the measured structure from which it began. The calculation leaves out thermal and zero-point expansion."]}, "run_times": {"this_property": ["r²SCAN single point, 2 runs (74 atoms): 25 s (18 k-points) and 36 s (60 k-points) on 16 vCPUs (Intel Xeon).", "r²SCAN single point with band energies, 3 runs (74 atoms, 18 k-points): from 20 s (bands at 15 k-points) to 57 s (bands at 37 k-points) on 16 vCPUs (Intel Xeon), summing to 2.1 min.", "r²SCAN+SOC single point with band energies (74 atoms, 18 k-points, with a search for the band edges over many further k-points): 54 s on 16 vCPUs (Intel Xeon).", "Together these used 64 vCPU-minutes."]}}